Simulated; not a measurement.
{"formula": "La5Si2Sb", "space_group": "I4/mcm", "property": "relaxed structure and formation energy", "method": {"name": "r²SCAN", "program": "dft", "known_error": "On alloys and other crystals with few anions or none in our tests, it missed measured formation enthalpies by 0.05 eV per atom and volumes by 1.5% on average. Its competing phases and elements may have used any of our builds. Put on one zero, their energies agreed within 0.13 meV per atom in nine of ten, but about one magnetic run in fifty ended in another state."}, "notes": ["DFT took every step of the relaxation. No distortion of lower symmetry was looked for, except any that an order of spins or orbitals brings, so the crystal may be unstable against one.", "The values with spin–orbit coupling rest on a further run, with no atom moved and the spins started along c. All the others leave it out.", "The hull is built from a list of measured and predicted phases of these elements, in the same method. Most of those were relaxed by a learned potential and then loosely by DFT, which in a few left the potential's cell as it was.", "The states at the Fermi level are averaged over about 0.1 eV.", "A label such as La1 counts that element's sites, in the structure's order.", "The formation energy is relative to double hcp La, diamond Si and rhombohedral Sb.", "Our list of phases has no other structure of this formula, so none was compared.", "r²SCAN can give a metal moments that are too large, or that the real one lacks, and can choose the wrong order."], "caution": "Some of these results are doubtful; see the notes after them.", "values": {"formation_energy_eV_per_atom": -0.849, "energy_above_hull_meV_per_atom": 15, "cohesive_energy_eV_per_atom": 4.79, "band_gap_eV": 0.0, "states_at_fermi_level_per_eV_per_atom": 0.66, "unenhanced_sommerfeld_coefficient_mJ_per_K2_per_mol_of_atoms": 1.57, "density_g_per_cm3": 5.99, "volume_Å3_per_atom": 30.22, "magnetic_order": "ferromagnetic", "kind_of_order_is_decided_in_this_method": true, "net_moment_μB_per_formula_unit": 2.04, "formation_energy_with_spin_orbit_eV_per_atom": -0.851, "band_gap_with_spin_orbit_eV": 0.0, "states_at_fermi_level_with_spin_orbit_per_eV_per_atom": 0.67, "dimensions_of_bonding": 3, "is_polar": false, "nearest_neighbours_Å": {"Si–Si": 2.6, "La–Si": 3.13, "La–Sb": 3.42}, "neighbours": {"La1": "4 Si at 3.27 Å, 8 La at 3.63 Å and 2 Sb at 3.67 Å", "La2": "3 Si (2 at 3.13 and 1 at 3.19 Å), 2 Sb at 3.42 Å and 5 La at 3.63 to 4.08 Å", "Si": "1 Si at 2.60 Å and 8 La (4 at 3.13, 2 at 3.19 and 2 at 3.27 Å)", "Sb": "10 La (8 at 3.42 and 2 at 3.67 Å)"}, "lowest_mixture_of_other_formulas": [{"formula": "La5Si3", "space_group": "I4/mcm", "share_of_atoms": 0.5, "formation_energy_eV_per_atom": -0.676, "structure_is_from": "the Materials Project"}, {"formula": "La5SiSb2", "space_group": "Pnma", "share_of_atoms": 0.5, "formation_energy_eV_per_atom": -1.052, "structure_is_by_analogy": true}], "energy_above_that_mixture_meV_per_atom": 15}, "structure": {"cell": {"a": 8.118, "c": 14.677}, "sites": [["La", "4c", 0, 0, 0], ["La", "16l", 0.1731, 0.6731, 0.1389], ["Si", "8h", 0.3867, 0.8867, 0], ["Sb", "4a", 0, 0, 0.25]], "relaxed_in": "r²SCAN", "before_relaxation": {"source": "a calculated one from the Alexandria database", "space_group": "I4/mcm", "cell": {"a": 8.091, "c": 14.561}, "sites": [["La", "4c", 0, 0, 0], ["La", "16l", 0.1723, 0.6723, 0.1398], ["Si", "8h", 0.383, 0.883, 0], ["Sb", "4a", 0, 0, 0.25]]}}, "notes_on_the_results": {"notes": ["Started from a learned potential's guess instead, DFT relaxes the crystal into another form, which isn't clearly lower."]}, "run_times": {"relaxation_and_ground_state": ["The learned potential PET-MAD, first guess at the structure, which DFT may not use (16 atoms): 11 s on 4 vCPUs (AMD EPYC).", "r²SCAN single point, 4 runs (16 atoms): from 18 s (5×5×5 k-mesh, light settings) to 26 s (3×3×3 k-mesh, spin-polarised) on 4 vCPUs (AMD EPYC), summing to 84 s.", "r²SCAN single point, 29 runs (spin-polarised): from 15 s (16 atoms, 5×5×5 k-mesh, light settings) to 2.9 min (32 atoms, 64 k-points, light settings) on 16 vCPUs (AMD EPYC), summing to 27 min.", "r²SCAN relaxation, 6 runs (spin-polarised): from 26 s (16 atoms, 32 k-points, 5 steps) to 1.9 min (64 atoms, 32 k-points, 4 steps) on 16 vCPUs (AMD EPYC), summing to 5.7 min.", "r²SCAN single point with band energies (16 atoms, 200 k-points, bands at 61 k-points, spin-polarised): 53 s on 16 vCPUs (AMD EPYC).", "r²SCAN single point with density of states (16 atoms, 75 k-points, 600-point k-mesh for the density of states, spin-polarised): 39 s on 16 vCPUs (AMD EPYC).", "r²SCAN+SOC single point with density of states (16 atoms, 75 k-points, 600-point k-mesh for the density of states): 2.1 min on 16 vCPUs (AMD EPYC).", "Together these used 9.9 vCPU-hours."]}}